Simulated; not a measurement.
{"material": "amorphous SiO₂/largely crystalline HfO₂ with an oxide layer of 75% Ba and 25% Sr", "family": "dipole layers between amorphous silica and largely crystalline hafnia", "design": {"dopant": "Sr", "codopant": "Ba", "share": 75}, "added_cations_1e14_per_cm2": {"Ba": 5.44, "Sr": 1.81}, "method": "Learned potentials made this structure. NEP89 quenched the two films, and PET-MAD relaxed them, and then, with every mass set to 25 u, melted the middle of the stack at 5000 K, held it at 3200 K for 4.5 ps, cooled it to 1400 K in 9 ps and then to 100 K, and relaxed it. r²SCAN at 500 eV (PAW, Γ point, dipole correction) then relaxed it for up to 12 steps, towards 0.12 eV/Å. Atoms tagged 0 stayed where the potentials put them, and those tagged 2 moved as one body. The undoped stacks' and crystalline oxides' values were calculated beforehand in the DFT code, with the same PAW files. A threshold shift is the vacuum step of a blank, which is the same stack with a layer of HfO₂, less this stack's.", "check_against_measurements": "This method missed its check: for six elements, differences between mean shifts were 0.32 V off, where 0.25 was allowed and predicting no change gives 0.44. That supports a large change's direction, and not its size. The other quantities are unchecked. No measured shift was compared for Ba. Measured with Sr alone, in other stacks: the most negative of five caps of unknown dose (Kirsch et al., Applied Physics Letters, 2008), whose shifts were 0.25 to 0.6 V in size (Sivasubramani et al., VLSI Symposium 2007).", "limits": "There is no silicon channel, gate metal or fixed charge, and the layer was put at the interface by hand. The potentials have no explicit long-range electrostatics. PET-MAD's energies favour large dipoles more than r²SCAN's do, so it probably exaggerates differences between layers. The slab's free faces can set its gap. The melt's height is fixed by an assumed volume for each oxide, which the added thickness mostly repeats.", "note": "This is one small glass. Its step scatters from glass to glass by 0.6 to 1.2 V, depending on the layer, so only the mean of many is a prediction. A state's shares are as the DFT code divides it among the atoms, and another division would give other shares.", "zero_of_the_shifts": "The blank only adds HfO₂ to HfO₂, which should shift nothing, yet its vacuum step lies 0.26 ± 0.05 V from that of the stack with no layer, for an unknown cause. So the zero of these shifts is unsure by about that much, and those from the blank were mostly more negative than the measured ones.", "threshold_shift_of_all_cells_V": {"mean": -1.369, "standard_error": 0.078, "cells": 128, "mean_from_the_stack_with_no_layer": -1.104}, "r2SCAN": {"vacuum_step_hafnia_less_silica_eV": 1.015, "slab_gap_eV": 3.163, "highest_filled_state_shares": {"O": 0.95, "Si": 0.0, "Hf": 0.04, "Ba": 0.0, "Sr": 0.0}, "lowest_empty_state_shares": {"O": 0.66, "Si": 0.2, "Hf": 0.02, "Ba": 0.07, "Sr": 0.06}, "threshold_shift_V": -2.38, "largest_force_left_eV_per_angstrom": 0.918, "dopants": {"Ba": {"effective_coordination_number": 5.17, "oxygen_bond_angstrom": 2.671, "share_of_its_oxygens_on_Si": 0.41, "share_of_its_oxygens_on_Hf": 0.59}, "Sr": {"effective_coordination_number": 3.71, "oxygen_bond_angstrom": 2.432, "share_of_its_oxygens_on_Si": 0.75, "share_of_its_oxygens_on_Hf": 0.12}}, "Si_O_Si_bridges": 44, "oxygens_on_one_Si": 8, "O_O_bonds": 0}, "structure_from_the_learned_potentials": {"cell_angstrom": [10.5, 10.5, 30.0], "elements": "O O O O O Si Si O Si Si Si Si O O O O O O Si O O O Si O Si Si O Si Si O O O O O O Si O O O O Si O O O O Si Si Si O O O Si Si Si O O O O O O O Si O O O Si O O Si Si O O Hf O O O Hf Hf O O O O Hf O O Hf O O Hf O Hf O O O Hf O O O O O Hf Hf O O O O O O O Hf O O O O O O O Hf Hf Hf Hf O O O O O Hf O O Hf Hf O O Hf Hf O O Hf Hf O Hf Hf O O O Ba Ba O O Sr O O Sr O O Ba O Ba Ba Ba", "tags": "0001110111010010110000111011001110100011000101001010110000100111100011111221121121211121112222111222211222222112111211222111222222121121121112211111111111111111", "positions_angstrom": [[0.65, 7.372, 8.929], [7.923, 1.244, 9.158], [8.606, 9.774, 6.145], [3.663, 0.627, 14.164], [3.347, 9.169, 10.171], [7.335, 7.445, 10.149], [7.054, 9.508, 6.587], [6.989, 6.494, 11.414], [7.915, 2.867, 9.551], [8.204, 7.663, 16.063], [3.577, 5.791, 7.52], [4.693, 8.813, 11.06], [9.646, 9.429, 8.452], [1.666, 3.479, 5.593], [8.854, 8.034, 10.459], [0.365, 2.667, 7.691], [9.64, 2.433, 13.327], [4.775, 5.143, 11.02], [6.63, 6.561, 7.323], [2.725, 1.775, 7.214], [2.504, 6.864, 6.92], [7.392, 6.573, 8.767], [3.935, 0.707, 12.612], [2.529, 0.572, 11.688], [7.259, 5.271, 14.225], [6.426, 0.661, 8.895], [8.338, 9.103, 15.329], [9.235, 3.632, 12.346], [10.016, 9.482, 6.884], [9.395, 3.806, 5.82], [8.903, 3.214, 10.778], [10.326, 4.807, 12.258], [6.091, 8.533, 10.251], [0.58, 0.2, 6.701], [5.366, 0.808, 10.113], [1.262, 1.297, 7.704], [8.175, 3.65, 8.133], [7.003, 2.709, 5.894], [6.414, 3.153, 10.177], [3.732, 3.135, 9.985], [0.353, 3.848, 6.544], [1.536, 0.612, 9.133], [5.041, 6.431, 7.611], [4.699, 2.089, 12.161], [3.737, 4.37, 6.774], [5.504, 6.166, 12.013], [5.783, 1.675, 6.203], [3.136, 2.977, 6.209], [7.924, 4.353, 13.06], [4.432, 2.27, 5.476], [4.837, 9.896, 12.249], [7.929, 3.869, 6.546], [3.337, 4.698, 10.353], [2.049, 10.195, 10.392], [6.676, 9.743, 8.16], [6.801, 7.912, 6.418], [5.627, 1.62, 7.837], [6.175, 0.134, 5.761], [8.159, 6.564, 14.703], [0.434, 5.36, 7.161], [0.163, 8.031, 6.468], [10.216, 8.5, 9.638], [0.679, 9.297, 10.715], [6.858, 7.431, 16.952], [4.496, 7.456, 11.971], [0.928, 6.899, 7.374], [2.892, 5.455, 8.951], [7.207, 5.324, 6.436], [5.048, 2.376, 10.588], [1.269, 5.361, 12.789], [1.724, 4.651, 14.171], [2.251, 4.934, 11.5], [10.117, 2.536, 18.979], [1.415, 0.124, 22.511], [10.159, 8.23, 24.521], [8.413, 6.45, 19.018], [6.691, 7.755, 19.1], [3.162, 1.541, 22.995], [1.407, 3.749, 18.703], [10.153, 9.216, 20.65], [6.664, 0.171, 24.466], [1.331, 1.173, 18.834], [10.16, 6.79, 22.998], [3.128, 9.224, 20.455], [5.032, 1.175, 18.863], [8.399, 5.07, 20.423], [4.911, 7.904, 22.708], [3.162, 1.246, 20.763], [1.398, 10.357, 20.367], [5.031, 3.73, 18.745], [4.912, 9.377, 24.096], [8.423, 5.376, 22.512], [3.162, 0.172, 24.468], [8.408, 7.902, 22.71], [3.1, 2.488, 18.932], [1.286, 8.944, 18.729], [10.167, 3.989, 20.498], [6.658, 8.23, 24.524], [4.911, 2.656, 22.704], [6.663, 5.42, 24.467], [4.912, 4.127, 24.095], [1.446, 5.083, 20.376], [6.664, 9.249, 20.563], [10.164, 5.421, 24.471], [3.162, 5.422, 24.469], [3.162, 8.232, 24.522], [8.423, 0.124, 22.512], [1.414, 5.374, 22.512], [10.164, 0.17, 24.469], [10.094, 7.706, 19.231], [3.176, 3.972, 20.493], [8.412, 2.653, 22.709], [1.326, 6.417, 18.832], [10.11, 1.278, 20.778], [3.199, 7.624, 16.881], [1.411, 7.902, 22.711], [8.291, 3.695, 18.817], [3.108, 7.75, 18.918], [3.16, 6.792, 22.997], [6.659, 6.791, 22.998], [1.412, 9.377, 24.097], [6.62, 6.529, 20.833], [6.631, 3.973, 20.757], [3.22, 2.224, 16.964], [4.916, 0.128, 22.511], [10.164, 2.98, 24.519], [8.412, 9.376, 24.097], [6.66, 2.981, 24.52], [1.414, 2.653, 22.708], [1.414, 4.126, 24.096], [8.423, 10.371, 20.364], [3.164, 2.98, 24.521], [6.694, 1.266, 20.894], [4.881, 5.123, 20.401], [6.661, 1.543, 22.996], [10.192, 6.504, 20.882], [0.874, 9.802, 14.629], [8.415, 4.126, 24.096], [4.881, 10.316, 20.381], [8.328, 1.193, 18.787], [6.661, 2.542, 19.337], [10.163, 1.54, 22.995], [4.913, 5.377, 22.51], [3.138, 6.508, 20.782], [5.791, 5.778, 13.568], [1.596, 2.063, 14.767], [0.615, 5.23, 16.618], [10.131, 2.546, 16.851], [4.91, 6.446, 18.869], [9.817, 8.58, 13.356], [4.929, 8.971, 18.738], [9.651, 7.382, 16.834], [8.359, 2.43, 15.346], [8.46, 8.97, 18.799], [1.129, 6.956, 13.002], [4.852, 5.339, 16.63], [6.947, 4.333, 15.477], [4.448, 10.472, 16.697], [10.32, 10.115, 16.85], [2.792, 8.301, 14.359]]}, "structure_after_r2SCAN": {"cell_angstrom": [10.5, 10.5, 30.0], "elements": "O O O O O Si Si O Si Si Si Si O O O O O O Si O O O Si O Si Si O Si Si O O O O O O Si O O O O Si O O O O Si Si Si O O O Si Si Si O O O O O O O Si O O O Si O O Si Si O O Hf O O O Hf Hf O O O O Hf O O Hf O O Hf O Hf O O O Hf O O O O O Hf Hf O O O O O O O Hf O O O O O O O Hf Hf Hf Hf O O O O O Hf O O Hf Hf O O Hf Hf O O Hf Hf O Hf Hf O O O Ba Ba O O Sr O O Sr O O Ba O Ba Ba Ba", "tags": "0001110111010010110000111011001110100011000101001010110000100111100011111221121121211121112222111222211222222112111211222111222222121121121112211111111111111111", "positions_angstrom": [[0.65, 7.372, 8.929], [7.923, 1.244, 9.158], [8.606, 9.774, 6.145], [3.53, 0.55, 14.09], [3.321, 9.17, 10.114], [7.293, 7.447, 10.139], [7.054, 9.508, 6.587], [6.894, 6.48, 11.362], [7.905, 2.859, 9.549], [7.748, 7.592, 15.714], [3.577, 5.791, 7.52], [4.656, 8.805, 11.015], [9.646, 9.429, 8.452], [1.666, 3.479, 5.593], [8.823, 8.02, 10.437], [0.365, 2.667, 7.691], [8.888, 1.92, 13.218], [4.674, 5.087, 10.947], [6.63, 6.561, 7.323], [2.725, 1.775, 7.214], [2.504, 6.864, 6.92], [7.392, 6.573, 8.767], [3.885, 0.676, 12.575], [2.498, 0.581, 11.636], [7.07, 5.078, 14.06], [6.426, 0.661, 8.895], [7.863, 9.02, 14.941], [9.017, 3.248, 12.389], [10.016, 9.482, 6.884], [9.395, 3.806, 5.82], [8.928, 3.155, 10.739], [10.516, 3.846, 12.676], [6.067, 8.544, 10.218], [0.58, 0.2, 6.701], [5.363, 0.79, 10.094], [1.262, 1.297, 7.704], [8.175, 3.65, 8.133], [7.003, 2.709, 5.894], [6.395, 3.139, 10.162], [3.71, 3.058, 9.923], [0.353, 3.848, 6.544], [1.536, 0.612, 9.133], [5.041, 6.431, 7.611], [4.673, 2.06, 12.143], [3.737, 4.37, 6.774], [5.398, 6.123, 11.921], [5.783, 1.675, 6.203], [3.136, 2.977, 6.209], [7.894, 4.376, 12.851], [4.432, 2.27, 5.476], [4.812, 9.884, 12.192], [7.929, 3.869, 6.546], [3.26, 4.599, 10.301], [2.026, 10.18, 10.375], [6.676, 9.743, 8.16], [6.801, 7.912, 6.418], [5.627, 1.62, 7.837], [6.175, 0.134, 5.761], [7.915, 6.413, 14.48], [0.434, 5.36, 7.161], [0.163, 8.031, 6.468], [10.203, 8.488, 9.638], [0.67, 9.277, 10.695], [6.302, 7.396, 16.415], [4.409, 7.425, 11.861], [0.928, 6.899, 7.374], [2.892, 5.455, 8.951], [7.207, 5.324, 6.436], [5.031, 2.349, 10.577], [1.194, 5.04, 12.733], [2.056, 4.668, 14.044], [2.072, 4.78, 11.335], [9.598, 2.3, 18.465], [0.799, -0.188, 21.945], [9.543, 7.918, 23.955], [7.786, 6.162, 18.426], [6.069, 7.443, 18.566], [2.546, 1.229, 22.428], [0.834, 3.48, 18.175], [9.546, 8.961, 20.084], [6.048, -0.141, 23.9], [0.799, 0.894, 18.299], [9.544, 6.478, 22.431], [2.534, 8.892, 19.955], [4.44, 0.889, 18.347], [7.821, 4.795, 19.864], [4.295, 7.592, 22.141], [2.569, 0.925, 20.221], [0.83, 10.043, 19.824], [4.482, 3.429, 18.227], [4.296, 9.065, 23.53], [7.807, 5.064, 21.946], [2.546, -0.14, 23.901], [7.792, 7.59, 22.144], [2.555, 2.193, 18.397], [0.735, 8.649, 18.214], [9.595, 3.706, 19.98], [6.042, 7.918, 23.958], [4.295, 2.344, 22.138], [6.047, 5.108, 23.9], [4.296, 3.815, 23.528], [0.86, 4.786, 19.842], [6.017, 8.945, 19.988], [9.548, 5.109, 23.905], [2.546, 5.11, 23.903], [2.546, 7.92, 23.956], [7.807, -0.188, 21.946], [0.798, 5.062, 21.946], [9.548, -0.142, 23.903], [9.48, 7.447, 18.691], [2.603, 3.665, 19.931], [7.796, 2.341, 22.143], [0.682, 6.132, 18.335], [9.454, 0.998, 20.151], [2.469, 6.992, 16.384], [0.795, 7.59, 22.144], [7.752, 3.386, 18.286], [2.516, 7.402, 18.388], [2.544, 6.48, 22.43], [6.043, 6.479, 22.431], [0.796, 9.065, 23.53], [6.02, 6.223, 20.275], [6.067, 3.687, 20.226], [2.784, 2.141, 16.435], [4.3, -0.184, 21.945], [9.548, 2.668, 23.952], [7.796, 9.064, 23.53], [6.044, 2.669, 23.954], [0.799, 2.341, 22.141], [0.798, 3.814, 23.53], [7.79, 10.104, 19.775], [2.548, 2.668, 23.955], [6.121, 0.959, 20.329], [4.315, 4.825, 19.838], [6.045, 1.231, 22.43], [9.542, 6.208, 20.324], [0.598, 9.542, 14.238], [7.799, 3.814, 23.53], [4.242, 10.002, 19.844], [7.609, 0.887, 18.07], [6.087, 2.271, 18.821], [9.547, 1.228, 22.428], [4.297, 5.065, 21.944], [2.55, 6.195, 20.198], [5.608, 5.617, 13.422], [1.227, 1.827, 14.469], [0.165, 5.119, 16.096], [9.724, 2.277, 16.359], [4.348, 6.135, 18.285], [9.431, 8.374, 13.111], [4.264, 8.68, 18.134], [9.192, 7.33, 16.483], [7.716, 1.934, 15.363], [7.827, 8.705, 18.274], [0.565, 6.537, 12.815], [4.147, 4.772, 16.004], [6.686, 4.075, 15.213], [4.774, 10.185, 16.214], [9.969, 9.935, 16.409], [2.42, 7.944, 14.111]]}, "run_times": ["melt and quench of 2 cells with the learned potential PET-MAD, 64 runs (160 atoms): 3,698 to 8,943 s each on 4 vCPUs (AMD EPYC, Intel Xeon).", "r²SCAN relaxation, 128 runs (160 atoms): 133 to 767 s each on 16 vCPUs (AMD EPYC, Intel Xeon).", "HSE06 single point, 4 runs (160 atoms): 456 to 1,087 s each on 16 vCPUs (AMD EPYC, Intel Xeon)."]}